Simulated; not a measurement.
{"material": "amorphous Ta₈₃Hf₁₇ oxide", "family": "optical oxide films and glasses", "design": {"base": "Ta", "second": "Hf", "second_percent": 17, "third": null, "third_percent": 0, "fourth": null, "fourth_percent": 0}, "nominal_atomic_percent": {"Hf": 4.98, "O": 70.72, "Ta": 24.3}, "method": "One cell of this glass, which learned potentials quenched from the melt and DFT then relaxed. One cell's values scatter about the glass's. Springs kept the hot anions from pairing. So fast a quench leaves more disorder than a real glass has, and the composition may really crystallise or unmix. VASP then calculated the cells in r²SCAN+rVV10 at one k-point, without spin. A cell counts as relaxed if no force is over 0.15 eV/Å. A learned potential proposes how the ions follow a strain or a field, and directions in which it slides are pinned. That can leave one cell's modulus a fifth too high. The moduli are Voigt's averages, an upper bound. Neighbours are counted within 1.32 times the cation's usual distance to its three nearest anions, and their means are over the cations. The mean bond length averages each kind of bond's median. The formation energy is from the elements' crystals and molecules, whose runs had their own cutoff and k-meshes, with no correction. The electrons' responses are plain r²SCAN's. The spectrum is of independent electrons on a finer mesh, with the empty bands raised by HSE06's shift. Tauc's line is fitted where α is 30,000 to 200,000 per cm, and no gap is given where it ends well below the cells' lowest transitions. The index is at 633 nm, from ε∞ in a finite field, with that spectrum's dispersion.", "check_against_measurements": {"summary": "Against measurements on dense films and bulk glasses of oxides and oxynitrides, this method's mean error, and its root-mean-square error in a change, were: density 1% low and 5% (45 cases); Young's modulus 18% low and 21% (29 cases); index 1% high and 3% (34 cases); dielectric constant κ 3% low and 37% (76 cases); Tauc gap 13% low and 23% (31 cases, and 1 with no value). Over amorphous materials of all sorts, they were 1% high and 2% for 50 bond lengths, and 1% high and 13% for 53 coordination numbers. No formation energy or thermal conductivity was compared.", "properties": {"density": {"bar": "met", "least_change_taken_as_resolved": "12%"}, "Young's modulus": {"bar": "missed, with an error in a change of 21% (23% among films), against a bar of 11% and 64% for predicting no change", "least_change_taken_as_resolved": "26%"}, "refractive index": {"bar": "missed, with an error in a change of 4.1% among films, against a bar of 3.5% and 19% for predicting no change", "least_change_taken_as_resolved": "7%"}, "dielectric constant κ": {"bar": "missed, with an error in a change of 37% (45% among films), against a bar of 15% and 90% for predicting no change", "least_change_taken_as_resolved": "57%"}, "Tauc gap": {"bar": "missed, with an error in a change of 23%, against a bar of 9% and 39% for predicting no change", "least_change_taken_as_resolved": "26%"}, "mean bond length": {"bar": "missed, with an error in a change of 2.7% among films, against a bar of 2% and 22% for predicting no change", "least_change_taken_as_resolved": "4%"}, "mean coordination number": {"bar": "missed, with an error in a change of 13% (15% among films), against a bar of 10% and 69% for predicting no change", "least_change_taken_as_resolved": "17%"}}}, "atoms_in_the_cell": {"Hf": 5, "O": 70, "Ta": 24}, "density_g_per_cm3": 7.615, "youngs_modulus_gpa": 89.064, "mean_coordination": 5.69, "mean_bond_length_angstrom": 1.987, "formation_energy_ev_per_atom": -3.116, "bulk_modulus_gpa": 69.631, "shear_modulus_gpa": 34.606, "failures": [], "structure_from_the_learned_potential": {"cubic_cell_side_angstrom": 11.165, "positions_angstrom": {"Hf": [[4.136, 0.751, 4.989], [8.402, 5.599, 4.104], [4.973, 3.636, 0.201], [8.221, 4.709, 0.247], [10.57, 3.831, 2.206]], "O": [[5.415, 3.643, 2.448], [1.009, 10.474, 3.215], [2.4, 7.911, 3.083], [8.583, 0.114, 0.151], [7.905, 7.654, 7.981], [4.298, 0.452, 6.92], [5.976, 0.846, 4.498], [3.746, 5.698, 4.068], [7.741, 8.738, 1.256], [10.9, 1.91, 6.353], [6.767, 10.171, 7.786], [6.169, 7.93, 10.598], [3.315, 5.846, 7.119], [2.089, 0.638, 0.926], [0.862, 8.019, 8.609], [3.223, 6.846, 9.358], [11.015, 4.347, 7.281], [2.681, 8.397, 6.607], [1.825, 4.741, 5.296], [1.846, 6.563, 0.431], [2.978, 0.783, 3.3], [8.968, 6.547, 11.052], [4.403, 2.845, 4.804], [2.731, 9.382, 10.726], [7.314, 1.635, 2.359], [8.955, 9.161, 9.801], [3.992, 9.978, 1.71], [9.252, 10.857, 6.892], [7.578, 3.621, 4.42], [6.925, 3.191, 10.705], [8.253, 5.902, 6.094], [9.997, 8.412, 6.661], [11.059, 4.49, 0.213], [7.595, 9.156, 5.189], [9.157, 3.953, 9.632], [1.236, 2.372, 4.283], [6.148, 9.408, 2.955], [7.329, 3.788, 7.608], [10.838, 0.26, 1.144], [3.215, 3.427, 7.337], [9.217, 2.85, 0.939], [3.636, 0.538, 9.496], [0.101, 8.73, 0.123], [11.106, 10.904, 9.405], [3.623, 4.894, 1.359], [6.513, 6.077, 3.603], [6.294, 5.291, 0.861], [8.9, 5.007, 2.172], [1.339, 3.036, 1.672], [8.925, 10.659, 2.971], [5.601, 7.152, 7.191], [5.521, 10.444, 10.986], [10.26, 4.33, 4.338], [6.18, 1.444, 8.859], [10.434, 1.89, 2.919], [0.357, 2.232, 8.933], [4.424, 9.28, 8.632], [5.572, 4.877, 6.221], [0.674, 10.424, 6.891], [2.979, 3.585, 10.524], [8.923, 7.474, 3.569], [7.319, 5.759, 9.31], [1.392, 5.011, 9.5], [3.707, 9.933, 4.71], [0.785, 7.29, 5.199], [4.827, 7.439, 1.667], [9.044, 1.488, 8.589], [4.927, 4.556, 9.412], [4.611, 1.745, 0.639], [0.921, 5.413, 2.625]], "Ta": [[10.979, 3.934, 9.1], [5.149, 5.766, 2.393], [5.147, 11.044, 8.428], [1.155, 1.16, 2.523], [0.33, 3.493, 5.462], [8.205, 9.279, 6.897], [3.233, 4.723, 8.743], [7.988, 9.077, 3.221], [7.877, 7.577, 9.969], [10.2, 10.234, 10.825], [1.653, 7.996, 10.403], [5.818, 9.004, 1.051], [6.974, 5.761, 7.404], [10.627, 0.663, 7.715], [3.928, 7.712, 7.788], [3.738, 0.176, 0.141], [2.779, 9.788, 3.153], [9.028, 1.056, 1.71], [1.82, 4.64, 0.512], [1.812, 6.341, 3.967], [6.344, 2.546, 3.658], [3.879, 4.431, 5.733], [0.68, 8.555, 6.81], [7.625, 2.616, 8.977]]}}, "structure_relaxed_by_dft": {"cubic_cell_side_angstrom": 11.149, "positions_angstrom": {"Hf": [[4.176, 0.72, 5.021], [8.383, 5.598, 4.093], [4.976, 3.625, 0.215], [8.218, 4.714, 0.251], [10.553, 3.817, 2.225]], "O": [[5.419, 3.663, 2.441], [1.006, 10.453, 3.275], [2.421, 7.917, 3.075], [8.558, 0.145, 0.108], [7.92, 7.606, 7.995], [4.311, 0.442, 6.945], [6.02, 0.831, 4.524], [3.754, 5.686, 4.059], [7.738, 8.73, 1.19], [10.902, 1.925, 6.369], [6.729, 10.11, 7.815], [6.126, 7.926, 10.541], [3.335, 5.832, 7.087], [2.073, 0.573, 0.995], [0.887, 7.997, 8.574], [3.227, 6.814, 9.317], [10.997, 4.373, 7.292], [2.67, 8.364, 6.511], [1.83, 4.75, 5.285], [1.839, 6.556, 0.435], [2.967, 0.795, 3.355], [8.994, 6.539, 11.038], [4.414, 2.821, 4.786], [2.738, 9.364, 10.74], [7.256, 1.626, 2.321], [8.957, 9.164, 9.724], [4.045, 10.004, 1.699], [9.233, 10.835, 6.909], [7.567, 3.612, 4.413], [6.918, 3.185, 10.717], [8.253, 5.899, 6.083], [9.978, 8.398, 6.665], [11.03, 4.484, 0.211], [7.607, 9.148, 5.181], [9.134, 3.934, 9.636], [1.186, 2.395, 4.266], [6.144, 9.37, 2.918], [7.337, 3.78, 7.6], [10.803, 0.24, 1.156], [3.199, 3.436, 7.314], [9.208, 2.857, 0.948], [3.562, 0.565, 9.474], [0.095, 8.704, 0.094], [11.121, 10.906, 9.41], [3.613, 4.894, 1.366], [6.496, 6.097, 3.608], [6.292, 5.308, 0.858], [8.888, 5.003, 2.178], [1.314, 3.001, 1.655], [8.896, 10.645, 2.958], [5.615, 7.171, 7.159], [5.475, 10.439, 10.852], [10.233, 4.345, 4.344], [6.157, 1.445, 8.861], [10.377, 1.877, 2.925], [0.363, 2.244, 8.933], [4.333, 9.261, 8.6], [5.579, 4.864, 6.224], [0.674, 10.414, 6.878], [2.995, 3.582, 10.521], [8.925, 7.456, 3.533], [7.305, 5.751, 9.334], [1.404, 4.999, 9.52], [3.773, 9.894, 4.675], [0.748, 7.262, 5.161], [4.814, 7.45, 1.64], [9.037, 1.482, 8.596], [4.94, 4.527, 9.395], [4.595, 1.742, 0.662], [0.944, 5.382, 2.602]], "Ta": [[10.96, 3.942, 9.124], [5.14, 5.775, 2.38], [5.129, 11.009, 8.489], [1.121, 1.148, 2.574], [0.322, 3.529, 5.488], [8.189, 9.255, 6.913], [3.235, 4.725, 8.747], [7.978, 9.057, 3.21], [7.877, 7.582, 9.986], [10.182, 10.224, 10.81], [1.662, 7.979, 10.38], [5.801, 9.007, 0.998], [6.977, 5.752, 7.402], [10.623, 0.664, 7.72], [3.914, 7.69, 7.721], [3.7, 0.186, 0.133], [2.803, 9.804, 3.138], [8.977, 1.061, 1.696], [1.819, 4.628, 0.528], [1.821, 6.344, 3.945], [6.322, 2.539, 3.665], [3.883, 4.419, 5.719], [0.68, 8.54, 6.773], [7.612, 2.61, 8.98]]}}, "run_times": ["melt and quench on the learned potential PET-MAD-S 1.6, 4 runs (99 atoms): 4,277 to 4,806 s each on 4 vCPUs (Intel Xeon).", "r²SCAN+rVV10 relaxation in VASP, 6 runs (99 atoms): 412 to 3,359 s each on 16 vCPUs (AMD EPYC, Intel Xeon).", "r²SCAN response to a field in VASP, 4 runs (99 atoms): 1,517 to 3,330 s each on 16 vCPUs (AMD EPYC, Intel Xeon).", "r²SCAN+rVV10 force constants in VASP, 4 runs (99 atoms): 462 to 1,055 s each on 16 vCPUs (AMD EPYC, Intel Xeon).", "r²SCAN+rVV10 elastic constants in VASP, 6 runs (99 atoms): 957 to 1,702 s each on 16 vCPUs (AMD EPYC, Intel Xeon).", "HSE06 levels in VASP, 4 runs (99 atoms): 189 to 361 s each on 16 vCPUs (AMD EPYC, Intel Xeon).", "r²SCAN optical spectrum in VASP, 4 runs (99 atoms): 473 to 1,021 s each on 16 vCPUs (AMD EPYC, Intel Xeon).", "melt and quench on the learned potential PET-MAD-S 1.6 (with VASP's single points, to correct its pressure), 2 runs (99 atoms): 7,212 to 7,788 s each on 4 vCPUs (AMD EPYC, Intel Xeon)."]}